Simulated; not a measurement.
{"formula": "YV6Ge6", "space_group": "Immm", "property": "relaxed structure and formation energy", "method": {"name": "r²SCAN", "program": "dft", "known_error": "On alloys and other crystals with few anions or none in our tests, it missed measured formation enthalpies by 0.05 eV per atom and volumes by 1.5% on average. Its competing phases and elements may have used any of our builds. Put on one zero, their energies agreed within 0.13 meV per atom in nine of ten, but about one magnetic run in fifty ended in another state."}, "notes": ["A learned potential took the relaxation's first steps, and DFT finished it. No distortion of lower symmetry was looked for, except any that an order of spins or orbitals brings, so the crystal may be unstable against one.", "The hull is built from a list of measured and predicted phases of these elements, in the same method. Most of those were relaxed by a learned potential and then loosely by DFT, which in a few left the potential's cell as it was.", "In our tests the cohesive energies of 22 transition metals missed by 0.4 eV per atom on average, and a compound carries its elements' errors in proportion.", "The states at the Fermi level are averaged over about 0.1 eV.", "A label such as V1 counts that element's sites, in the structure's order.", "The formation energy is relative to hcp Y (ferromagnetic in r²SCAN, unlike the real metal; the moments lower that metal by about 40 meV per Y atom), bcc V and diamond Ge."], "caution": "Some of these results are doubtful; see the notes after them.", "values": {"formation_energy_eV_per_atom": -0.463, "energy_above_hull_meV_per_atom": 7, "cohesive_energy_eV_per_atom": 4.73, "band_gap_eV": 0.0, "states_at_fermi_level_per_eV_per_atom": 0.32, "unenhanced_sommerfeld_coefficient_mJ_per_K2_per_mol_of_atoms": 0.76, "density_g_per_cm3": 6.92, "volume_Å3_per_atom": 15.33, "magnetic_order": "none", "dimensions_of_bonding": 3, "is_polar": false, "nearest_neighbours_Å": {"V–Ge": 2.56, "Ge–Ge": 2.65, "Y–Ge": 2.88}, "neighbours": {"Y": "8 Ge (2 at 2.88, 4 at 3.01 and 2 at 3.02 Å) and 12 V (8 at 3.36 and 4 at 3.38 Å)", "V1": "6 Ge (2 at 2.56, 2 at 2.61 and 2 at 2.72 Å), 4 V at 2.61 Å and 2 Y at 3.38 Å", "V2": "6 Ge (2 at 2.59, 2 at 2.60 and 2 at 2.73 Å), 4 V at 2.61 Å and 2 Y at 3.36 Å", "Ge1": "1 Ge at 2.65 Å, 6 V (2 at 2.72 and 4 at 2.73 Å) and 1 Y at 2.88 Å", "Ge2": "6 V (2 at 2.56 and 4 at 2.59 Å), 1 Y at 3.02 Å and 3 Ge (1 at 3.02 and 2 at 3.03 Å)", "Ge3": "6 V (4 at 2.60 and 2 at 2.61 Å), 3 Ge (1 at 2.98 and 2 at 3.03 Å) and 2 Y at 3.01 Å"}, "lowest_mixture_of_other_formulas": [{"formula": "V5Ge3", "space_group": "I4/mcm", "share_of_atoms": 0.739, "formation_energy_eV_per_atom": -0.422, "structure_is_from": "the Materials Project"}, {"formula": "Y3Ge5", "space_group": "Fdd2", "share_of_atoms": 0.205, "formation_energy_eV_per_atom": -0.774, "structure_is_from": "the Materials Project"}, {"formula": "Ge", "share_of_atoms": 0.056}], "energy_above_that_mixture_meV_per_atom": 7}, "structure": {"cell": {"a": 5.228, "b": 8.422, "c": 9.05}, "sites": [["Y", "2a", 0, 0, 0], ["V", "4h", 0, 0.2459, 0.5], ["V", "8k", 0.25, 0.25, 0.25], ["Ge", "4g", 0, 0.3425, 0], ["Ge", "4i", 0, 0, 0.3333], ["Ge", "4j", 0.5, 0, 0.1646]], "relaxed_in": "r²SCAN", "before_relaxation": {"source": "a calculated one from the Alexandria database", "space_group": "Immm", "cell": {"a": 5.25, "b": 8.466, "c": 9.096}, "sites": [["Y", "2a", 0, 0, 0], ["V", "4h", 0, 0.2464, 0.5], ["V", "8k", 0.25, 0.25, 0.25], ["Ge", "4g", 0, 0.3428, 0], ["Ge", "4i", 0, 0, 0.334], ["Ge", "4j", 0.5, 0, 0.1655]]}}, "notes_on_the_results": {"notes": ["Another structure of this formula, one built by analogy with a form of YMn₆Ge₆, in space group P6/mmm, lies 7 meV per atom below the crystal. That structure has a formation energy of −0.470 eV per atom and 15.3 Å³ per atom, and is listed with 13 atoms in its primitive cell. On its own mesh of k-points, that structure's gap is zero in r²SCAN.", "No lower state came from starting with parallel spins."]}, "run_times": {"relaxation_and_ground_state": ["The learned potential PET-OMat, first guess at the structure, which DFT may not use (13 atoms): 8 s on 4 vCPUs (AMD EPYC).", "r²SCAN single point, 2 runs (13 atoms, spin-polarised): 42 s (45 k-points) and 2.3 min (192 k-points, light settings) on 4 vCPUs (AMD EPYC).", "r²SCAN relaxation (13 atoms, 180 k-points, 5 steps): 11 s on 16 vCPUs (AMD EPYC).", "r²SCAN single point, 2 runs (13 atoms, 192 k-points, light settings): 12 s and 1.7 min (spin-polarised) on 4 vCPUs (AMD EPYC).", "r²SCAN single point (13 atoms, 500 k-points): 13 s on 16 vCPUs (AMD EPYC).", "r²SCAN single point with band energies (13 atoms, 256 k-points, bands at 228 k-points): 16 s on 16 vCPUs (AMD EPYC).", "Together these used 31 vCPU-minutes."]}}